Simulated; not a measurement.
{"formula": "Ba4Nb2TeO12", "space_group": "R3m", "property": "point defect", "of": {"defect": "Ti on Nb's site", "site": ["Nb", "3a", 0, 0, 0.2854]}, "method": {"name": "HSE06 supercell at one k-point, with the atoms held where r²SCAN left them after a search in PBEsol, and corrected for its size", "program": "VASP 6.6.1, with our DFT code for the band gap and the permittivities, and pydefect 0.10.1 for the correction", "known_error": "Only two deep acceptors' levels were checked, which were 0.06 and 0.13 eV deeper than measured; it binds localised holes less deeply than our study in r²SCAN, by up to 2 eV in the widest gaps."}, "notes": ["Where Ti has a partly filled d or f shell, its levels are less sure, since its structures and spins come from semilocal functionals, and a hybrid too can misplace such a shell.", "This Ti has no valence electron left to give once the defect's charge is −1, so at +1 the further holes are on the host's atoms. Only the nearest neighbours are listed, so longer bonds may be left out.", "In such a compound of Nb, HSE06's gap may be too wide as well as too narrow, and the levels' depths err with it.", "The remaining notes are on the crystal's structure and ground state.", "In a wide-gap oxide of Ti, V, Nb, Ta, Mo or W, the gap in r²SCAN is typically 0 to 15% below the measured edge of absorption, by our tests."], "caution": "Some of these results are doubtful; see the notes after them.", "structure": {"cell": {"a": 5.793, "c": 28.393}, "sites": [["Ba", "3a", 0, 0, 0], ["Ba", "3a", 0, 0, 0.1478], ["Ba", "3a", 0, 0, 0.4228], ["Ba", "3a", 0, 0, 0.576], ["Nb", "3a", 0, 0, 0.2854], ["Nb", "3a", 0, 0, 0.8642], ["Te", "3a", 0, 0, 0.7063], ["O", "9b", 0.161, 0.839, 0.7402], ["O", "9b", 0.1695, 0.8305, 0.5023], ["O", "9b", 0.1711, 0.8289, 0.9172], ["O", "9b", 0.1721, 0.8279, 0.3299]], "relaxed_in": "r²SCAN", "starting_structure": "a guess, made by putting other elements into another crystal's structure, and relaxing or resizing it with learned potentials"}, "values": {"host_band_gap_eV": 4.43, "stable_charges": null, "transition_levels": [{"charges": "+1/-1", "above_valence_band_eV": null, "below_conduction_band_eV": null}]}, "ground_state": {"method": "r²SCAN", "program": "our DFT code", "energy_above_hull_meV_per_atom": 1, "magnetic_order": "none"}, "notes_on_the_results": {"notes": ["Charges from +1 to −1 were calculated, in a supercell of 57 atoms whose images lie 10.0 Å apart. There, at one mean-value k-point, away from Γ, VASP relaxed ten defect structures with PBEsol, and then, with r²SCAN, the best at each charge that the defect held. A relaxation stops, often at its first step in the second functional, once it is predicted to gain under 4 meV more in the first or 8 meV in the second, and that gain is counted. One that runs out of steps may have up to 50 meV left. The size correction (after Kumagai and Oba) uses a static permittivity of 17 to 35 by axis. Of two sites it is on the one that is lowest at a charge of −1, by 0.36 eV in PBEsol. Its other charges were started only there, and on another site its levels may differ.", "VASP then ran HSE06 on three of the defect's structures and on the perfect cell, with the atoms held. Those are the states that were stable in r²SCAN or might become so, with any other spin that lay lowest in PBEsol but that neither of the two could hold, and the hybrid hasn't tested any other charge. The valence-band top is the perfect cell's highest level, moved by r²SCAN's step from its k-point to the true top, and the gap of 4.4 eV is HSE06's by our DFT code. These values leave out spin–orbit coupling, which narrows the ground state's gap by 0.02 eV.", "As the Fermi level rises through the gap, the defect's charge seems to go from +1 to −1. (+1/−1) isn't settled: at a charge of 0, the study in r²SCAN, with self-interaction taken out, traps its hole, and the hybrid binds it less than that study does, and by under 0.6 eV if at all, on a structure from that study. Whatever that state's energy, the charges +1 and −1 cross 0.77 eV above the valence-band top and 3.66 eV below the conduction-band bottom, so the acceptor level is at least that deep. The charge of +1 may not be stable at all, since the state at a charge of 0 may lie lower.", "Counting from the valence-band top, the study from r²SCAN's energies, in the same gap, has (+1/0) unsettled at 0.45 eV; (0/−1) at 0.91 eV. That study's energy at a charge of 0 isn't plain r²SCAN's, whose self-interaction tends to spread a carrier. The trapped hole's energy is taken from its orbital, as calculated in the same structure without that carrier.", "At a charge of −1, it has 6 O at 1.85 to 2.26 Å, where Nb had 6 O at 1.90 to 2.14 Å. At a charge of +1, it has 5 O at 1.82 to 1.99 Å, where Nb had 6 O at 1.90 to 2.14 Å (of which 1 O is now 2.37 Å away), and lies 0.4 Å off the site, and 2 O atoms have moved 0.7 Å off their sites, and two O have formed a bond of 1.52 Å.", "With self-interaction taken out, the study in r²SCAN traps a hole 0.91 eV from the valence-band top, at a charge of 0. Methods can differ by half an eV or more on such a carrier, even on one structure.", "These further numbers aren't settled. A state at a charge of 0 isn't counted, since a carrier is bound less than in r²SCAN with its self-interaction taken out. If it is counted, then by HSE06's own states, at +1, 0 and −1, the metastable (0/−1) lies 0.56 eV above the valence-band top."]}, "run_times": {"this_property": ["Our DFT code, r²SCAN single point (19 atoms, 32 k-points): 12 s on 4 vCPUs (AMD EPYC).", "Our DFT code, HSE06 single point with band energies (19 atoms, 25 k-points, bands at 3 k-points): 44 s on 16 vCPUs (AMD EPYC).", "Our DFT code, r²SCAN single point with band energies (19 atoms, 64 k-points, bands at 4 k-points): 14 s on 4 vCPUs (AMD EPYC).", "Our DFT code, r²SCAN DFPT Γ-point phonons, permittivity and Born charges with their ground state (19 atoms, 32 k-points, further k-points of its own for the field's response): 43 s on 16 vCPUs (AMD EPYC).", "pydefect, finite-size charge corrections, 16 runs: 2 s each on 4 vCPUs, summing to 32 s.", "Its runs, timed or not, include those on the perfect crystal, and the semilocal search for the defect's structures."]}}